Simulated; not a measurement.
{"film": "amorphous In–Ga–Zn oxide (In:Ga:Zn = 4:2:3)", "defect": "one added H", "method": "Plane-wave PAW DFT in VASP 6.6.1, with the potentials In_d, Ga_d_GW, Zn, O and H, at 450 eV, in a periodic amorphous cell of about 72 metal atoms, made self-consistent at the one k-point (¼, ¼, ¼). Each run begins with a rough one in PBEsol, which in a charged cell gives a BRMIX warning, as it starts from neutral atoms. Every run is a single point at a structure that r²SCAN relaxed in our DFT code, in a cell that a learned potential had quenched. A defect's structure is a minimum from a search about one site. It needn't be the lowest there, nor its charge the stable one. The cell has one defect for about 100 O, and a uniform background cancels any charge. Its O are matched to the perfect film's by the least movement, which also names any vacant site, and a distance from the defect is from the nearest of that site and its H. r²SCAN and LAK are meta-GGAs, and HSE06 is a screened hybrid. A shift is a core electron's binding energy, as XPS sees it, less its element's mean in the perfect cell. An initial-state shift has no hole, and is that of the depth of r²SCAN's 1s level, for the metals too. A shift with the hole comes from the cost in total energy of taking an electron from one atom's O 1s, In 3d, Ga 2p or Zn 2p shell and out of the cell, while the valence electrons relax, without spin, and the atoms and the other core electrons are held. That cost less the 1s level's depth is set against its mean over eight O, or two atoms of that metal, drawn at random from the perfect cell, and the difference is added to the initial-state shift. A defect's cell is aligned with the perfect one on the levels of the half of the atoms that lie furthest from the defect. The atoms described are any hydroxyl's O, the nearest metal to any H on metal and, where electrons are trapped, the nearby metal or pair of metals whose spheres gain most s electrons in r²SCAN. Beside an H, those must also match the metals that hold the electrons in our DFT code. If that leaves no O or no metal, the most changed one is added, which is that within 4 Å whose 1s level the defect moves most, up or down. In, Ga and Zn count as bonded to O within 2.65, 2.35 and 2.5 Å, and to H within 2.45, 2.2 and 2.25, and H to O within 1.3.", "film's_making": "The film is modelled by 6 cubic, periodic and stoichiometric cells of 168 atoms, with no surface and no hydrogen of their own. A learned potential cooled each from a melt, at 10 K/ps from 1,900 to 700 K, at no pressure. 2 more of this film's cells were dropped for beginning to crystallise. r²SCAN relaxed the cells to zero pressure, though a cube keeps a shear stress of about 1 GPa, and aged them: it put a vacancy (neutral, and +2) or a proton at each O, or a hydride beside each metal atom, relaxed, undid that and relaxed again, and kept any form that was over 0.04 eV lower with no O–O or metal–metal bond. A wider search can still find lower ones. A sputtered or ALD film isn't made so, and its structure may differ.", "known_errors": "An initial-state shift can have the wrong sign beside a defect: in our first 450 or so defects, r²SCAN's hole added 0.4 to 1.0 eV at a hydroxyl, and took 0.3 to 1.0 eV from a metal with trapped electrons, 0.2 ± 0.1 from a hydride's metal and 0.1 ± 0.2 from an O beside a vacancy. Beside a charged defect that was alone, with no free carriers, the shifts would be roughly 0.2 eV higher for each positive charge and lower for each negative one, which can be 100% of them, and that isn't added. The few drawn atoms leave the zero of the shifts with a hole unsure by about 0.04 eV, or 8% of a shift of 0.5 eV. In five defects' cells, a cutoff of 600 eV or four k-points moved r²SCAN's shifts by at most 0.01 eV, or 2% of their mean size. Between gases, such shifts were within about 5% of those of PySCF with all electrons, though each metal had only two or three gases. No larger cell was tried, and no second code has repeated a film.", "lab_check": "Against hydroxyls' measured O 1s shifts in eight crystalline hydroxides and oxyhydroxides, r²SCAN's were 14% (0.16 eV) off on average, mostly too small, which passes our bar of 25%. LAK's and HSE06's were 12% off. In amorphous InGaZnO₄, ZnGa₂O₄ and ZnAl₂O₄, seven separations of O 1s from a metal's line, less the same in that metal's own oxide, were 92% (0.23 eV) off in r²SCAN, which misses that bar, though the sources themselves scatter by 0.1 to 0.3 eV. The shifts of metal–metal bonds in GaSe and InSe had the right sign and were 33% too small, but are too few for a test. No shift at a vacancy or a hydride was checked.", "series": "XPS shifts: added H atoms in amorphous In–Ga–Zn oxide (In:Ga:Zn = 4:2:3)", "cell": {"name": "cell 1, site 87", "atoms_with_no_defect": "In32 Ga16 Zn24 O96", "side_Å": 12.83, "film's_density_g/cm³": 6.04}, "charge": "+1", "hydrogen_is": "a hydroxyl", "atoms_within_4_Å_of_the_defect_or_described_below,_by_their_numbers_in_this_cell,_xyz_in_Å": "H 168: 0.00 0.00 0.00; O 84: 0.20 -0.77 0.63; O 131: -0.46 1.30 -0.91; Ga 47: -1.52 -1.63 0.77; O 87: -2.36 -0.80 -0.68; In 16: 1.27 0.34 2.31; Ga 36: -2.38 1.04 -0.93; In 21: 1.61 -1.49 -1.73; In 17: -0.47 2.69 0.75; O 134: 1.52 2.12 1.18; O 147: -0.33 -1.81 -2.33; O 101: 2.53 0.46 -1.59; O 117: -0.64 1.43 2.62; In 23: 1.08 1.98 -2.22; O 73: -2.52 1.95 0.64; Zn 63: -2.51 0.73 2.31; O 86: -2.55 -1.21 2.20; O 163: -1.29 -3.38 0.32; In 28: -1.30 -0.32 -3.40; O 154: 3.26 -0.34 1.64; Zn 59: 3.72 0.54 0.02; O 152: 0.50 0.71 -3.84; O 77: 1.17 -3.69 -0.88; Zn 67: -0.64 -3.55 -1.69", "atoms": [{"line": "O 1s of atom 84", "is": "a hydroxyl's O", "neighbours_(and_how_many_O_each_metal_has)": "Ga at 1.93 Å (4 O), In at 2.28 Å (6 O); H at 1.010 Å", "from_the_defect_Å": 1.01, "in_the_perfect_film": "Ga at 1.87 Å (4 O), In at 2.22 Å (6 O), In at 2.32 Å (6 O)", "moved_from_there_Å": 0.46, "initial-state_shift_in_r²SCAN_eV": 0.93, "of_which_the_change_from_the_perfect_film_eV": 1.05, "shift_with_the_hole_eV": {"r²SCAN": 1.49, "LAK": 1.66, "HSE06": 1.51}}, {"line": "In 3d of atom 23", "is": "the most changed metal within 4 Å", "neighbours": "O at 2.13, 2.14, 2.18, 2.20, 2.20 and 2.26 Å; nearest metal Ga at 3.04 Å", "from_the_defect_Å": 3.17, "in_the_perfect_film": "O at 2.09, 2.14, 2.15, 2.19, 2.19 and 2.26 Å; nearest metal Ga at 3.00 Å", "moved_from_there_Å": 0.05, "initial-state_shift_in_r²SCAN_eV": -0.45, "of_which_the_change_from_the_perfect_film_eV": 0.33, "shift_with_the_hole_eV": {"r²SCAN": -0.42, "LAK": -0.43, "HSE06": -0.43}}], "other_atoms_within_4_Å": {"columns": "the atom (and its neighbours), its distance from the defect in Å, its initial-state shift in r²SCAN, and the change in that from the perfect film, in eV", "rows": ["O 131 (In2Ga) 1.66 -0.17 0.45", "Ga 47 (4 O) 2.36 0.21 0.31", "O 87 (InGa2) 2.59 0.42 0.09", "In 16 (6 O) 2.66 -0.17 0.11", "Ga 36 (5 O) 2.76 0.19 0.20", "In 21 (5 O, was 6 O) 2.79 0.35 0.13", "In 17 (6 O) 2.83 -0.03 0.12", "O 134 (In2Ga) 2.86 -0.25 0.20", "O 147 (In2Zn) 2.97 -0.20 0.21", "O 101 (In2Zn2) 3.03 0.26 0.19", "O 117 (In3Zn) 3.06 0.09 0.17", "O 73 (InGaZn2) 3.26 0.01 0.14", "Zn 63 (4 O) 3.49 -0.25 0.12", "O 86 (InGaZn) 3.57 -0.18 0.18", "O 163 (In2GaZn) 3.63 0.28 0.17", "In 28 (5 O) 3.66 -0.04 0.05", "O 154 (In3Zn) 3.67 -0.01 0.05", "Zn 59 (4 O) 3.76 0.23 0.04", "O 152 (In3Zn) 3.93 -0.23 0.10", "O 77 (In2Zn2) 3.97 -0.12 0.15", "Zn 67 (4 O) 3.99 0.10 -0.09"]}, "initial-state_shifts_in_r²SCAN_of_the_cell's_95_O_other_than_a_hydroxyl's": {"mean_change_from_the_perfect_film_of_the_12_within_4_Å_eV": 0.18, "greatest_eV": {"here": 0.61, "at_the_same_sites_in_the_perfect_film": 0.69}, "number_over_+0.8_eV": {"here": 0, "at_the_same_sites_in_the_perfect_film": 0}}, "rough_addition_to_the_shifts_beside_the_defect_if_it_were_alone,_with_no_background_or_free_carriers,_as_a_point_charge_in_the_film's_calculated_static_permittivity_eV": 0.2, "mean_seconds_for_one_hole_on_16_vCPUs,_with_the_last_two_starting_from_r²SCAN's_orbitals": {"the start in PBEsol": 196, "r²SCAN": 342, "LAK": 560, "HSE06": 2424}, "run_times": ["r²SCAN ground state, with core levels and field gradients, in VASP, 2 runs (168 to 169 atoms): 425 to 617 s each on 16 vCPUs (Intel Xeon).", "single points with a core hole in r²SCAN, then LAK, then HSE06, in VASP, 2 runs (169 atoms): 2,930 to 4,117 s each on 16 vCPUs (AMD EPYC, Intel Xeon).", "LAK ground state, with core levels and field gradients, in VASP (169 atoms): 715 s on 16 vCPUs (Intel Xeon).", "HSE06 ground state, with core levels and field gradients, in VASP (169 atoms): 3,367 s on 16 vCPUs (AMD EPYC)."]}